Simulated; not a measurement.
{"formula": "CsBi2CuS4", "space_group": "Cmc2_1", "property": "effective masses", "method": {"name": "r²SCAN+rVV10 without spin–orbit coupling or phonons, as the bare bands' conductivity masses, averaged over each edge's carriers at 300 K", "program": "The DFT code and BoltzTraP2 26.3.1"}, "notes": ["A carrier's mass is the harmonic mean over directions.", "The distance to the next band is the least at one k-point, among the states within 0.1 eV of the edge.", "Spin–orbit coupling on its heavy atoms can change the masses markedly.", "Spin–orbit coupling splits a degenerate valence top, and can make the holes' density-of-states mass lighter.", "Coordinates of k are in the reciprocal axes of the conventional cell.", "The remaining notes are on the crystal's structure and ground state.", "The ground state's two gaps alone don't show whether spin–orbit coupling has inverted the bands.", "r²SCAN+rVV10 puts Cu's and Ag's filled d levels too high, so such a compound's gap is typically 0.6 to 1.1 eV too narrow, and can close.", "With spin–orbit coupling a gap in r²SCAN+rVV10 is usually too narrow, unless the bands are inverted, so it needn't be nearer the real one than the gap without."], "caution": "Some of these results are doubtful; see the notes after them.", "structure": {"cell": {"a": 4.054, "b": 14.155, "c": 14.423}, "sites": [["Cs", "4a", 0, 0.1038, 0], ["Bi", "4a", 0, 0.3591, 0.1984], ["Bi", "4a", 0, 0.3718, 0.8102], ["Cu", "4a", 0, 0.1603, 0.5063], ["S", "4a", 0, 0.0033, 0.7575], ["S", "4a", 0, 0.2568, 0.6395], ["S", "4a", 0, 0.258, 0.3571], ["S", "4a", 0, 0.4099, 0.9932]], "relaxed_in": "r²SCAN+rVV10", "starting_structure": "a measured one from the Crystallography Open Database"}, "values": {"electron_mass_mₑ": 0.33, "electron_masses_by_direction_mₑ": {"along a": 0.17, "along b": 0.36, "along c": 4.3}, "electron_density_of_states_mass_mₑ": 0.8, "effective_density_of_conduction_states_at_300_K_per_cm3": 1.8e+19, "conduction_bottom_at": "near k = (0, 1, 0.44)", "distance_to_the_next_conduction_band_eV": 0.0, "hole_mass_mₑ": 1.7, "hole_masses_by_direction_mₑ": {"along c": 0.96, "along a": 1.6, "along b": 7.4}, "hole_density_of_states_mass_mₑ": 2.9, "effective_density_of_valence_states_at_300_K_per_cm3": 1.2e+20, "valence_top_at": "near k = (0, 1, 0.44)", "distance_to_the_next_valence_band_eV": 0.0}, "ground_state": {"method": "r²SCAN+rVV10", "program": "dft", "energy_above_hull_meV_per_atom": 3, "magnetic_order": "none"}, "notes_on_the_results": {"notes": ["Two bands meet at the valence top."], "on_the_method": {"known_error": "Spin–orbit coupling takes much of this crystal's gap, so these masses can be far off, which our tests don't cover."}}, "run_times": {"this_property": ["r²SCAN+rVV10 single point with band energies, 6 runs (16 atoms, 80 k-points): from 17 s (bands at 40 k-points) to 58 s (bands at 320 k-points) on 16 vCPUs (AMD EPYC), summing to 3.6 min.", "r²SCAN+rVV10 single point with band energies (16 atoms, 80 k-points, bands at 1 k-point): 23 s on 4 vCPUs (AMD EPYC).", "BoltzTraP2, band interpolation and Boltzmann transport (16 atoms, 6 bands, 641 irreducible k-points): 23 s on 4 vCPUs (AMD EPYC).", "Together these used 61 vCPU-minutes."]}}